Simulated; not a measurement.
{"formula": "ZrRuSi", "space_group": "Pnma", "property": "plasma frequency and Fermi velocity", "method": {"name": "r²SCAN", "program": "The DFT code and BoltzTraP2 26.3.1", "known_error": "In our tests on 28 metals, its plasma frequencies missed the measured ones by 13% in the median and were mostly too high, most of all in the magnets Fe and FeSn, at 1.7 and 2.6 times the measured."}, "notes": ["BoltzTraP2 interpolated the bands from 468 irreducible k-points. The sums over the Fermi surface are at 300 K, without spin–orbit coupling. The plasma frequency is Drude's, unscreened. All electrons are taken to have one mean free path λ, which isn't calculated. Correlations that make electrons heavier are left out."], "structure": {"cell": {"a": 6.511, "b": 4.094, "c": 7.257}, "sites": [["Zr", "4c", -0.0004, 0.25, 0.1937], ["Ru", "4c", 0.1575, 0.25, 0.5632], ["Si", "4c", 0.2876, 0.25, 0.8882]], "relaxed_in": "r²SCAN", "starting_structure": "a calculated one from the Open Quantum Materials Database"}, "values": {"plasma_frequency_eV": 2.27, "rms_fermi_velocity_1e5_m_per_s": 3.26, "resistivity_times_mean_free_path_1e-16_ohm_m2": 32.3, "lowest_plasma_frequency_eV": 1.96, "highest_plasma_frequency_eV": 2.59, "resistivity_times_mean_free_path_along_best_axis_1e-16_ohm_m2": 24.2, "resistivity_times_mean_free_path_along_worst_axis_1e-16_ohm_m2": 41.3}, "ground_state": {"method": "r²SCAN", "program": "dft", "energy_above_hull_meV_per_atom": 15, "magnetic_order": "none"}, "notes_on_the_results": {"notes": ["The plasma frequency is 2.59 eV along b, 2.22 along a and 1.96 along c, with a root mean square of 2.27. On their own k-mesh, these sums have 0.30 states per eV and atom at the Fermi level.", "The resistivity times λ is 24.2 × 10⁻¹⁶ Ω m² along b, 36.4 along a and 41.3 along c, with a harmonic mean of 32.3.", "The remaining notes are on the crystal's structure and ground state.", "The crystal lies 15 meV per atom above another structure of this formula, one built by analogy with a form of HfRuSi, in space group Ima2."]}, "run_times": {"this_property": ["r²SCAN single point with band energies, 5 runs (12 atoms, 224 k-points): from 11 s (bands at 81 k-points) to 17 s (bands at 320 k-points) on 16 vCPUs (AMD EPYC), summing to 72 s.", "BoltzTraP2, band interpolation and Boltzmann transport, 3 runs (12 atoms): from 3 s (7 bands, 81 irreducible k-points) to 4 s (8 bands, 468 irreducible k-points) on 4 vCPUs (Intel Xeon), summing to 11 s.", "Together these used 20 vCPU-minutes."]}}